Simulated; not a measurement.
{"formula": "Ba4P2S", "space_group": "Fd-3m", "property": "band gap", "method": {"name": "HSE06, without phonons or spin–orbit coupling, but for the values that name the coupling", "program": "dft", "known_error": "In our tests on 150 semiconductors to which it gave 1 to 4 eV, HSE06 missed the measured gap by 0.3 eV on average, and was up to about 1 eV too narrow in ionic ones."}, "caution": "The crystal's structure or ground state is in some doubt; see the notes after the results.", "structure": {"origin_choice": 2, "cell": {"a": 13.28}, "sites": [["Ba", "32e", 0.2395, 0.2395, 0.2395], ["P", "16c", 0, 0, 0], ["S", "8b", 0.375, 0.375, 0.375]], "relaxed_in": "r²SCAN+rVV10", "starting_structure": "a calculated one from the Alexandria database"}, "values": {"band_gap_eV": 1.76, "gap_type": "direct", "valence_top_at": "Γ", "conduction_bottom_at": "Γ", "least_direct_gap_eV": 1.76, "band_gap_with_spin_orbit_eV": 1.74}, "ground_state": {"method": "r²SCAN+rVV10", "program": "dft", "energy_above_hull_meV_per_atom": 153, "band_gap_eV": 1.25, "magnetic_order": "none"}, "notes_on_the_results": {"notes": ["The gap with spin–orbit coupling is HSE06's, less the 0.02 eV that the coupling takes from the gap in r²SCAN on this structure.", "The remaining notes are on the crystal's structure and ground state.", "The crystal lies 153 meV per atom above another structure of this formula, one from our own calculations in space group I-42d."]}, "run_times": {"this_property": ["HSE06 single point with band energies (14 atoms, 3×3×3 k-mesh, bands at 3 k-points): 25 s on 16 vCPUs (AMD EPYC).", "r²SCAN single point, 2 runs (14 atoms): 7 s (16 k-points) and 10 s (4×4×4 k-mesh) on 4 vCPUs (AMD EPYC).", "r²SCAN single point with band energies, 2 runs (14 atoms, 16 k-points): 7 s (bands at 2 k-points) and 19 s (bands at 22 k-points) on 4 vCPUs (AMD EPYC).", "r²SCAN+SOC single point with band energies (14 atoms, 16 k-points, with a search for the band edges over many further k-points): 11 s on 16 vCPUs (AMD EPYC).", "Together these used 12 vCPU-minutes.", "Of these, the runs added for a study of the band edges with spin–orbit coupling (methods run: r²SCAN, r²SCAN+SOC) used 5.8 vCPU-minutes.", "A calculation may also rest on runs that weren't added for it."]}}